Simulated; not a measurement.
{"material": "amorphous Zr₃₉Te₆₁ oxide", "family": "optical oxide films and glasses", "design": {"base": "Te", "second": "Zr", "second_percent": 39, "third": null, "third_percent": 0, "fourth": null, "fourth_percent": 0}, "nominal_atomic_percent": {"O": 66.67, "Te": 20.33, "Zr": 13.0}, "method": "One cell of this glass, which learned potentials quenched from the melt and DFT then relaxed. One cell's values scatter about the glass's. Springs kept the hot anions from pairing. So fast a quench leaves more disorder than a real glass has, and the composition may really crystallise or unmix. VASP then calculated the cells in r²SCAN+rVV10 at one k-point, without spin. A cell counts as relaxed if no force is over 0.15 eV/Å. A learned potential proposes how the ions follow a strain or a field, and directions in which it slides are pinned. That can leave one cell's modulus a fifth too high. The moduli are Voigt's averages, an upper bound. Neighbours are counted within 1.32 times the cation's usual distance to its three nearest anions, and their means are over the cations. The mean bond length averages each kind of bond's median. The formation energy is from the elements' crystals and molecules, whose runs had their own cutoff and k-meshes, with no correction. The electrons' responses are plain r²SCAN's. The spectrum is of independent electrons on a finer mesh, with the empty bands raised by HSE06's shift. Tauc's line is fitted where α is 30,000 to 200,000 per cm, and no gap is given where it ends well below the cells' lowest transitions. The index is at 633 nm, from ε∞ in a finite field, with that spectrum's dispersion.", "check_against_measurements": {"summary": "Against measurements on dense films and bulk glasses of oxides and oxynitrides, this method's mean error, and its root-mean-square error in a change, were: density 1% low and 5% (45 cases); Young's modulus 18% low and 21% (29 cases); index 1% high and 3% (34 cases); dielectric constant κ 3% low and 37% (76 cases); Tauc gap 13% low and 23% (31 cases, and 1 with no value). Over amorphous materials of all sorts, they were 1% high and 2% for 50 bond lengths, and 1% high and 13% for 53 coordination numbers. No formation energy or thermal conductivity was compared.", "properties": {"density": {"bar": "met", "least_change_taken_as_resolved": "12%"}, "Young's modulus": {"bar": "missed, with an error in a change of 21% (23% among films), against a bar of 11% and 64% for predicting no change", "least_change_taken_as_resolved": "26%"}, "refractive index": {"bar": "missed, with an error in a change of 4.1% among films, against a bar of 3.5% and 19% for predicting no change", "least_change_taken_as_resolved": "7%"}, "dielectric constant κ": {"bar": "missed, with an error in a change of 37% (45% among films), against a bar of 15% and 90% for predicting no change", "least_change_taken_as_resolved": "57%"}, "Tauc gap": {"bar": "missed, with an error in a change of 23%, against a bar of 9% and 39% for predicting no change", "least_change_taken_as_resolved": "26%"}, "mean bond length": {"bar": "missed, with an error in a change of 2.7% among films, against a bar of 2% and 22% for predicting no change", "least_change_taken_as_resolved": "4%"}, "mean coordination number": {"bar": "missed, with an error in a change of 13% (15% among films), against a bar of 10% and 69% for predicting no change", "least_change_taken_as_resolved": "17%"}}}, "known_limit": "In the comparison with measurements, five of nine films with much La or Zr had a calculated κ of 1.6 to 1.8 times the measured one, though two of LaLuO₃ had a third too little. So a rise in κ that comes from adding either may not be real.", "atoms_in_the_cell": {"O": 66, "Te": 20, "Zr": 13}, "density_g_per_cm3": 5.302, "youngs_modulus_gpa": 49.71, "mean_coordination": 4.97, "mean_bond_length_angstrom": 2.049, "formation_energy_ev_per_atom": -2.1, "bulk_modulus_gpa": 42.61, "shear_modulus_gpa": 19.038, "failures": [], "structure_from_the_learned_potential": {"cubic_cell_side_angstrom": 11.437, "positions_angstrom": {"O": [[9.075, 10.417, 0.144], [9.781, 10.599, 8.85], [4.892, 9.533, 4.246], [7.167, 2.445, 5.712], [7.238, 4.418, 9.23], [5.877, 8.372, 10.577], [8.813, 7.694, 11.347], [7.774, 1.5, 0.655], [1.655, 4.081, 2.389], [4.751, 3.219, 9.049], [1.168, 1.424, 1.31], [11.129, 3.497, 6.86], [6.883, 11.141, 2.616], [3.297, 2.473, 4.121], [1.558, 10.919, 10.491], [2.17, 7.464, 1.263], [1.617, 3.158, 10.789], [8.022, 5.127, 3.593], [9.558, 5.822, 1.749], [4.203, 10.522, 9.458], [8.506, 9.471, 6.984], [5.166, 4.56, 3.062], [2.338, 8.481, 8.698], [4.903, 9.445, 1.508], [0.514, 2.11, 3.867], [6.92, 1.844, 8.196], [9.032, 8.572, 2.589], [5.279, 0.159, 7.185], [3.778, 5.628, 5.2], [7.194, 2.476, 3.107], [8.51, 4.319, 7.04], [2.958, 10.447, 6.68], [2.881, 11.102, 1.764], [10.387, 5.256, 5.014], [4.716, 2.691, 6.399], [1.874, 2.144, 6.153], [9.237, 1.072, 6.736], [5.282, 0.809, 4.609], [6.171, 4.581, 5.434], [9.91, 5.768, 9.148], [8.002, 7.488, 4.928], [5.218, 5.649, 7.727], [2.952, 11.218, 4.283], [6.883, 10.886, 9.528], [1.832, 7.498, 5.915], [9.179, 10.267, 4.67], [4.842, 1.744, 2.152], [4.083, 7.145, 3.037], [9.287, 4.403, 11.164], [0.177, 10.795, 4.87], [0.311, 7.607, 10.365], [1.748, 8.808, 3.642], [4.426, 7.963, 6.408], [0.489, 0.278, 7.596], [9.574, 3.085, 2.314], [5.254, 1.227, 10.974], [2.929, 1.122, 8.324], [0.505, 5.361, 0.371], [11.248, 7.366, 2.808], [2.183, 4.001, 8.158], [11.426, 10.618, 2.23], [4.05, 3.707, 0.268], [0.235, 9.261, 7.409], [10.616, 7.964, 5.281], [2.91, 6.196, 10.109], [6.633, 7.253, 1.786]], "Te": [[8.296, 4.348, 1.794], [3.616, 6.365, 7.009], [0.483, 3.532, 0.906], [9.067, 4.066, 9.21], [5.531, 5.987, 4.238], [7.637, 9.289, 5.319], [2.149, 7.903, 10.535], [7.88, 8.832, 1.051], [9.637, 3.602, 5.673], [1.119, 2.416, 7.888], [4.793, 7.613, 1.26], [1.715, 6.975, 2.991], [2.518, 0.678, 0.182], [8.752, 0.059, 10.086], [7.251, 0.788, 6.585], [5.688, 9.379, 9.052], [1.725, 3.475, 4.341], [8.27, 1.056, 2.396], [0.169, 7.474, 6.816], [5.602, 2.682, 0.7]], "Zr": [[3.203, 9.189, 5.135], [6.201, 3.867, 7.408], [1.266, 0.307, 3.23], [4.969, 1.186, 8.965], [3.18, 4.227, 9.952], [9.443, 6.566, 3.752], [4.821, 11.037, 2.907], [5.515, 2.832, 4.293], [10.83, 9.385, 3.569], [10.291, 6.327, 11.126], [1.941, 10.527, 8.415], [3.682, 0.946, 5.986], [10.325, 10.778, 6.682]]}}, "structure_relaxed_by_dft": {"cubic_cell_side_angstrom": 11.451, "positions_angstrom": {"O": [[9.092, 10.403, 0.118], [9.82, 10.636, 8.867], [4.89, 9.555, 4.261], [7.171, 2.462, 5.731], [7.258, 4.45, 9.23], [5.9, 8.412, 10.608], [8.808, 7.689, 11.374], [7.823, 1.483, 0.684], [1.689, 4.035, 2.386], [4.77, 3.21, 9.081], [1.151, 1.377, 1.279], [11.172, 3.504, 6.855], [6.903, 11.163, 2.635], [3.335, 2.504, 4.146], [1.567, 10.91, 10.492], [2.133, 7.492, 1.245], [1.637, 3.189, 10.821], [8.065, 5.113, 3.605], [9.566, 5.827, 1.752], [4.241, 10.53, 9.474], [8.584, 9.441, 6.982], [5.188, 4.587, 3.086], [2.319, 8.489, 8.7], [4.923, 9.456, 1.534], [0.568, 2.081, 3.875], [6.922, 1.854, 8.204], [9.013, 8.579, 2.574], [5.279, 0.167, 7.192], [3.754, 5.641, 5.204], [7.183, 2.468, 3.11], [8.556, 4.334, 7.04], [2.954, 10.467, 6.682], [2.887, 11.088, 1.749], [10.42, 5.276, 5.035], [4.729, 2.693, 6.442], [1.895, 2.157, 6.175], [9.225, 1.061, 6.768], [5.295, 0.827, 4.619], [6.154, 4.618, 5.464], [9.926, 5.781, 9.164], [8.013, 7.495, 4.938], [5.103, 5.619, 7.786], [2.952, 11.245, 4.283], [6.931, 10.868, 9.474], [1.787, 7.535, 5.905], [9.152, 10.279, 4.662], [4.821, 1.726, 2.126], [4.079, 7.156, 3.024], [9.293, 4.415, 11.166], [0.16, 10.802, 4.844], [0.33, 7.603, 10.382], [1.777, 8.824, 3.614], [4.384, 7.936, 6.424], [0.495, 0.295, 7.581], [9.574, 3.09, 2.331], [5.285, 1.221, 10.981], [2.923, 1.119, 8.346], [0.502, 5.359, 0.408], [11.255, 7.389, 2.813], [2.202, 3.991, 8.187], [11.437, 10.586, 2.206], [4.07, 3.697, 0.264], [0.233, 9.279, 7.398], [10.619, 7.99, 5.278], [2.903, 6.226, 10.107], [6.63, 7.281, 1.794]], "Te": [[8.317, 4.355, 1.802], [3.546, 6.358, 7.01], [0.508, 3.532, 0.905], [9.08, 4.086, 9.225], [5.495, 6.012, 4.269], [7.658, 9.284, 5.361], [2.156, 7.93, 10.54], [7.88, 8.846, 1.037], [9.679, 3.628, 5.683], [1.133, 2.414, 7.901], [4.809, 7.634, 1.263], [1.701, 7.006, 2.966], [2.511, 0.644, 0.178], [8.768, 0.048, 10.098], [7.25, 0.814, 6.6], [5.706, 9.383, 9.067], [1.745, 3.466, 4.328], [8.284, 1.064, 2.428], [0.14, 7.501, 6.808], [5.602, 2.665, 0.697]], "Zr": [[3.202, 9.196, 5.143], [6.186, 3.889, 7.432], [1.265, 0.268, 3.21], [4.972, 1.188, 8.975], [3.211, 4.253, 9.966], [9.443, 6.574, 3.761], [4.843, 11.055, 2.908], [5.537, 2.856, 4.315], [10.791, 9.4, 3.553], [10.306, 6.342, 11.143], [1.928, 10.531, 8.41], [3.695, 0.952, 5.992], [10.343, 10.808, 6.692]]}}, "run_times": ["melt and quench on the learned potential PET-MAD-S 1.6 (with VASP's single points, to correct its pressure), 6 runs (99 to 102 atoms): 4,211 to 6,076 s each on 4 vCPUs (AMD EPYC, Intel Xeon).", "r²SCAN+rVV10 relaxation in VASP, 6 runs (99 to 102 atoms): 504 to 4,029 s each on 16 vCPUs (AMD EPYC).", "r²SCAN response to a field in VASP, 4 runs (99 to 102 atoms): 2,239 to 5,151 s each on 16 vCPUs (AMD EPYC).", "r²SCAN+rVV10 force constants in VASP, 4 runs (99 to 102 atoms): 815 to 1,045 s each on 16 vCPUs (AMD EPYC).", "r²SCAN+rVV10 elastic constants in VASP, 6 runs (99 to 102 atoms): 846 to 1,831 s each on 16 vCPUs (AMD EPYC, Intel Xeon).", "HSE06 levels in VASP, 4 runs (99 to 102 atoms): 312 to 1,499 s each on 16 vCPUs (AMD EPYC).", "r²SCAN optical spectrum in VASP, 4 runs (99 to 102 atoms): 605 to 1,761 s each on 16 vCPUs (AMD EPYC, Intel Xeon)."]}